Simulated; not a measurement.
{"formula": "ZrTiRh", "space_group": "Imma", "property": "electric field gradients and quadrupole couplings", "method": {"name": "r²SCAN", "program": "dft", "known_error": "In our tests on 74 crystals, 83 quadrupole couplings of various elements lay typically 10% from the measured ones, and within 25% four times in five, though small ones can be far off."}, "notes": ["The gradients are for atoms at rest. Vzz is the tensor's principal value of largest size. A coupling is the size of eQVzz/h, for the isotope's tabulated quadrupole moment Q (Stone, IAEA, INDC(NDS)-0833, 2021)."], "caution": "Some of these results are doubtful; see the notes after them.", "values": {"sites": {"Zr": {"Vzz_1e21_V_per_m2": 4.87, "asymmetry": 0.21, "isotope": "91Zr", "quadrupole_coupling_size_MHz": 20.7, "highest_NQR_line_MHz": 6.16}, "Ti": {"Vzz_1e21_V_per_m2": 2.38, "asymmetry": 0.51, "Vzz_axis": "at 76° to its shortest bond (to Rh)", "isotope": "49Ti", "quadrupole_coupling_size_MHz": 14.2, "highest_NQR_line_MHz": 2.96}, "Rh": {"Vzz_1e21_V_per_m2": -8.96, "asymmetry": 0.43}}}, "structure": {"cell": {"a": 5.438, "b": 5.485, "c": 7.019}, "sites": [["Zr", "4e", 0, 0.25, 0.6328], ["Ti", "4c", 0.25, 0.25, 0.25], ["Rh", "4a", 0, 0, 0]], "relaxed_in": "r²SCAN", "starting_structure": "a calculated one from the Alexandria database"}, "ground_state": {"method": "r²SCAN", "program": "dft", "energy_above_hull_meV_per_atom": 0, "magnetic_order": "none"}, "notes_on_the_results": {"notes": ["At Zr and Rh, a coarser mesh of k-points may change the gradient by up to a quarter, or by 0.04 × 10²¹ V/m² where it is small."]}, "run_times": {"this_property": ["r²SCAN single point with electric field gradients (6 atoms, 3,888 k-points): 16 s on 16 vCPUs (AMD EPYC).", "r²SCAN single point with electric field gradients (6 atoms, 12×12×12 k-mesh): 21 s on 4 vCPUs (AMD EPYC).", "Together these used 5.7 vCPU-minutes."]}}